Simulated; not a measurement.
{"formula": "La2ZnGe3", "space_group": "Pmm2", "property": "optical response and colour of a metal", "method": {"name": "r²SCAN", "program": "dft", "known_error": "In our tests on 21 metals, its reflectance near 633 nm missed the measured one by 4 percentage points in the median, but by 19 to 28 in copper, TiN and AuAl₂, and in an earlier test by 38 in VN."}, "notes": ["The spectrum is that of independent particles, without local fields or spin–orbit coupling. The free electrons' damping isn't calculated, but taken as 0.1 eV. The transitions between bands are smeared by 0.1 eV, and their lifetimes, which would smooth peaks and dips, are left out.", "A reflectance is a flat surface's at normal incidence, and the colour is that of its mirror reflection in daylight. They and ε are means over polarisations. The film is free-standing and has that mean ε, and the sunlight is AM1.5G. The sphere is far smaller than the wavelength, and a value for a range is a mean over photon energy. The dip is the lowest clear local minimum from 390 to 750 nm, and its place is only rough.", "r²SCAN misplaces the f levels of La, so the transitions from or to them are unreliable.", "The lowest plasmon is taken as the first energy at which ε₁ rises through zero with an ε₂ under 2, or under 5 if that zero is sharp. The strongest peak of energy loss can lie far higher. Over 8 eV ε₁ often grazes zero, so the plasmon can be many eV wide, and another zero could have counted. Its energy hasn't been tested against measurement."], "structure": {"cell": {"a": 4.416, "b": 4.339, "c": 7.288}, "sites": [["La", "1a", 0, 0, 0], ["La", "1b", 0, 0.5, 0.4876], ["Zn", "1c", 0.5, 0, 0.6656], ["Ge", "1c", 0.5, 0, 0.3313], ["Ge", "1d", 0.5, 0.5, 0.1597], ["Ge", "1d", 0.5, 0.5, 0.8188]], "relaxed_in": "r²SCAN", "starting_structure": "a calculated one from the Alexandria database"}, "values": {"unscreened_plasma_energy_of_free_electrons_eV": 3.25, "least_unscreened_plasma_energy_over_polarisations_eV": 2.49, "polarisation_of_plasmon_and_onset": "along b", "lowest_plasmon_eV": 13.52, "interband_onset_eV": null, "reflectance_percent": {"450 nm": 43, "550 nm": 48, "633 nm": 52, "650 nm": 52}, "permittivity_at_633_nm": {"ε1": -0.06, "ε2": 17}, "dip_in_reflectance": {"wavelength_nm": 480, "reflectance_percent": 43}, "interband_ε2": {"0.5 eV": 59, "0.75 eV": 41, "1 eV": 42, "1.25 eV": 26, "1.5 eV": 20, "2 eV": 17, "3 eV": 14, "5 eV": 8.6}, "plasmonic_quality_−ε1/ε2_at_633_nm": 0.0, "colour_CIELAB": {"L*": 75, "a*": 2, "b*": 5, "C*": 6}, "sunlight_absorbed_by_an_opaque_piece_percent": 44, "daylight_through_a_10_nm_film_percent": 29, "width_of_hyperbolic_range_eV": 0.0, "absorption_of_a_small_sphere_in_water_um2_per_um3": {"400 to 700 nm": 16, "700 to 1350 nm": 5.8}, "mean_interband_ε2_from_800_to_2500_nm": 36}, "ground_state": {"method": "r²SCAN", "program": "dft", "energy_above_hull_meV_per_atom": 22, "magnetic_order": "none"}, "notes_on_the_results": {"notes": ["The free electrons' plasma energy is 3.25 eV (2.5 along a, 3.7 along b and 3.5 along c). The plasmon is given for light polarised along b, where the crystal conducts best. That polarisation's ε₁ first rises through zero at 2.02 eV, but with an ε₂ of 17 that is too damped to count as a plasmon. The lowest zero that is sharp, or has little loss, is the plasmon at 13.52 eV.", "Up to 8 eV, the mean ε₂ of the transitions between bands has a local peak of 15 at 3.2 eV. For light polarised along b, the ε₂ of the transitions between bands is already over 1 at 0.3 eV, the lowest energy that is looked at, so no onset is given. A clear window, in which it stays under 1 just above the plasmon, is looked for only where the plasmon lies under 5 eV.", "At 633 nm, by axis, ε is −2.6 + 10i along a, −0.78 + 17i along b and 3.2 + 24i along c. Depending on the polarisation, it reflects 49% along a, 52% along b and 54% along c, a contrast of 6 points by the unrounded values.", "The absorption of a small sphere of it in water has no strong, clear peak between 0.5 and 5 eV, but rises to 58 μm² per μm³ by 5 eV. The sphere's plasmon needs ε₁ near −3.5 and a small ε₂.", "From 3.23 eV to 5.74 eV, ε₁ is negative for one polarisation and positive for another, and that is the widest of several such stretches. But to count as hyperbolic it has to be larger in size than ε₂ in both, and no such range is 0.05 eV wide. Within that stretch it comes nearest at 4.88 eV, where ε is 1.8 + 8.4i along a, −3.8 + 9.4i along b and −4.1 + 8.6i along c."]}, "run_times": {"this_property": ["r²SCAN single point with independent-particle optics (6 atoms, 392 k-points, 196-point k-mesh for the optics, 103 bands, k·p interpolation between the k-points): 82 s on 4 vCPUs (Intel Xeon)."]}}